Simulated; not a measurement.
{"formula": "Zr5Si3", "space_group": "P6_3/mcm", "property": "dilute substitutional solute", "of": {"solute": "Ga"}, "method": {"name": "r²SCAN supercell, relaxed in a fixed cell and corrected for its strain", "program": "dft", "known_error": "In pure non-magnetic metals, plain r²SCAN missed 22 measured heats of solution by 0.13 eV on average and up to 0.5, 32 changes of volume by 0.6 Å³ and up to 3.8, with transition metals' the worst, and 18 bindings with a vacancy by 0.07 eV and up to 0.2, and all three heats at saturation were 0.3 to 0.7 eV too high; no compound was checked."}, "notes": ["One atom of Ga took the place of one of Si or Zr in a supercell of 48 atoms that repeats every 9.7 Å, and the atoms were relaxed in the fixed cell. Each of three unlike sites was calculated.", "An element's sites are numbered in the order in which the structure lists them."], "structure": {"cell": {"a": 7.998, "c": 5.572}, "sites": [["Zr", "4d", "1/3", "2/3", 0], ["Zr", "6g", 0.2544, 0, 0.25], ["Si", "6g", 0.6114, 0, 0.25]], "relaxed_in": "r²SCAN", "starting_structure": "a measured one from the Crystallography Open Database"}, "values": {"replaces": "Si", "heat_of_solution_from_its_element_eV": -1.17, "chemical_potential_of_the_replaced_atom_for_that_heat_from_its_element_eV": -1.84, "heat_of_solution_at_saturation_eV": -0.04, "change_of_volume_Å3_per_solute_atom": 2.7}, "ground_state": {"method": "r²SCAN", "program": "dft", "energy_above_hull_meV_per_atom": 22, "magnetic_order": "none"}, "notes_on_the_results": {"notes": ["Its heat of solution on Si is −1.17 eV, counted from α-Ga (space group Cmce), so dissolving it gives off heat. By these energies the host lies above a mixture of other phases, and so can't grow in equilibrium. The conditions that those would set stand in for its growth, with a chemical potential, counted from the element at 0 K, of −1.84 eV for Si. The heat would be 1.53 eV on Zr1 and 2.01 eV on Zr2. At saturation the heat on Si is −0.04 eV, with chemical potentials, counted from the elements at 0 K, of −1.13 eV for Ga and −1.84 eV for Si, in equilibrium with solid Zr₃Si₂ from the Materials Project, solid Zr₂Si from the Materials Project and solid ZrGa from the Materials Project. With little or no cost even then, it may dissolve far beyond the dilute limit, or form a compound that isn't listed. The host lies 22 meV per atom above its competing phases of other formulas, and is taken as level with them for the chemical potentials, which is a convention: setting them by the host and some of those phases could move a heat by many times that much.", "With the Ga on Si, relaxing moves the nearest atoms: 9 Zr by 0.03 Å outwards on average. The Ga stays on the site, and as nearest neighbours has 9 Zr at 2.76 to 3.02 Å and 2 Si at 3.28 Å. By the cell's stress and the host's bulk modulus, each atom of Ga would swell the crystal by 2.7 Å³, or 14% of a mean atom's volume. This state has no moments, and no run started with one on the solute.", "On Zr1 the Ga would change the volume by −4.9 Å³, and has 8 Zr at 2.71 to 3.32 Å and 6 Si at 2.87 Å. On Zr2 it would change the volume by −3.6 Å³, and has 5 Si at 2.66 to 3.46 Å and 6 Zr at 3.09 to 3.34 Å.", "No site between the atoms was calculated. Each cell was relaxed again after the Ga had been pushed 0.3 Å off its place, so that no symmetry could hold it. That gained no more than 0.02 eV. A lower form may still have been missed. Zero-point motion and the entropy of vibrations are left out."]}, "run_times": {"this_property": ["Choice of a supercell: 3 s on 16 vCPUs (AMD EPYC).", "r²SCAN single point (16 atoms, 588 k-points): 13 s on 16 vCPUs (AMD EPYC).", "r²SCAN single point, 8 runs: from 13 s (16 atoms, 588 k-points) to 2.1 min (48 atoms, 196 k-points) on 16 vCPUs, summing to 7.5 min.", "r²SCAN relaxation in a fixed cell, 9 runs (48 atoms, 3×3×3 k-mesh): from 22 s (4 steps) to 51 s (6 steps) on 16 vCPUs (AMD EPYC), summing to 5.7 min.", "Together these used 3.6 vCPU-hours.", "Its runs, timed or not, include those on the perfect crystal, but not any shared ones behind its elements' energies and its competing phases."]}}